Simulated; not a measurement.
{"property": "binding energies and charge levels of a defect pair", "host": "β-Si₃N₄", "formula": "Si3N4", "space_group": "P6_3/m", "defect": "B on a site of Si next to Hf on a site of Si", "symbol": "B_Si–Hf_Si", "method": "The defects' values and the gaps are calculated by DFT, and not measured. The main ones are the hybrid HSE06's, with PBE0's and r²SCAN's beside them where those were obtained. The program is the DFT code, a plane-wave PAW code, at 420 eV, with one mean-value k-point in each supercell. In every functional the cell is held at r²SCAN's lattice, and the host's sites and the distances between them are r²SCAN's. At each charge r²SCAN relaxed many starts in the small cell (sites, bonds made or broken, spins and random moves), and the best of those in the main cell. HSE06 then relaxed the best few at the charges that might be stable, with further starts where a carrier might settle on one atom. PBE0, whose gap is wider, relaxed HSE06's lowest states again. Charged cells have Kumagai and Oba's correction (Phys. Rev. B 89, 195205), by our own code, with the static permittivity. Band edges are the perfect crystal's in the same functional, a hybrid's from a coarse mesh plus r²SCAN's change to a fine one, and they aren't shifted to the measured gap. As a check of the size, r²SCAN's lowest structures were relaxed again in the large cell. There is no spin–orbit coupling, dispersion term or vibrational energy. Each run's spin is collinear and fixed. Open shells with no net spin were tried only on dangling bonds in a covalent crystal, or where some moments had turned over by themselves. Holes on separate anions were mostly tried only with parallel spins, so their net spin is undecided.", "known_error": "Against 60 measured levels of pairs, most of them in Si and none a deep one in an oxide, this method's HSE06 missed by 0.09 eV on average and by at most 0.42, so close levels or spins may be in the wrong order, and 14 of the 60 came out metastable or at or beyond a band's edge. Against 18 measured binding energies HSE06 missed by 0.21 eV on average and by at most 0.74, nearly always binding too strongly. Other functionals' values weren't checked against measurements. Levels in wide-gap oxides and nitrides are probably less sure, since they move with the share of exact exchange. The large cell moved about 95% of r²SCAN's levels and bindings by 0.09 eV or less, though it tends to move a layered host's further. Searching 61 defects again, with three times the random moves, found a lower state in HSE06 for 5 of them, by 0.2 to 0.5 eV, and at 7 of 183 stable charges.", "definitions": "The two parts are nearest neighbours of their kinds of site, and an interstitial lies beside its partner or on an atom beside it. A binding energy is the separate parts' energy less the pair's, so it's positive where they attract. At a fixed charge the parts share it in the cheapest way that their counted states allow, which may leave a hole (h⁺) or an electron (e⁻) to the crystal. At a given Fermi level each has its own stable charge, and electrons come and go at that level. A neutral defect is the lowest of its neutral state and its charged ones with their carriers given to the crystal, at the band's edge or self-trapped. Each charge has the lowest sites, shape and spin that were found for it, so a level may join states on unlike sites. Levels are thermodynamic. Stable charges, structures and unlabelled values are HSE06's. A level at or just beyond an edge is of a localised state, and may lie inside the real gap, above all where HSE06's is too narrow. Another functional's values are for the same charges, from its own valence band, and may lie outside its own gap. They're left out where no such state was obtained in it, or its lowest isn't counted. A state isn't counted if a carrier has over 30% of its weight spread on the far half of the atoms, so shallow, hydrogen-like levels are missing, and such a donor or acceptor shows as charged across the gap. Nor is one in which the host breaks down at an extreme charge, by joining its anions with more holes than the parts bring or by further atoms leaving their sites, though most that have a milder charge's shape do count, as do most pairs with v_O at +2. Such states weren't searched in full. A state's energy is its cell's less the perfect cell's, with its electrons exchanged at the valence band's top and no reservoir for its atoms. Its nearest atoms are in Å from its middle. An atom's moment is the spin in its share of the cell, which can be a neighbour's dangling bond's. A small v is a vacancy.", "notes_with_values_in_HSE06_unless_they_name_another_method": ["Some of these results are doubtful; see the notes after them."], "band_gap_eV": {"HSE06": 5.78, "PBE0": 6.54, "r2SCAN": 4.99}, "binding_energies": {"at_fixed_charge": [{"reaction": "B_Si(0) + Hf_Si(0) → B_Si–Hf_Si(0)", "binding_eV": {"HSE06": 0.48, "PBE0": 0.48, "r2SCAN": 0.46, "r2SCAN_in_the_large_cell": 0.43}}, {"reaction": "B_Si(-1) + Hf_Si(0) → B_Si–Hf_Si(-1)", "binding_eV": {"HSE06": 0.38, "PBE0": 0.38, "r2SCAN": 0.38, "r2SCAN_in_the_large_cell": 0.33}}, {"reaction": "B_Si(-1) + Hf_Si(-1) → B_Si–Hf_Si(-2)", "binding_eV": {"HSE06": -0.05, "PBE0": -0.05, "r2SCAN": -0.04, "r2SCAN_in_the_large_cell": -0.08}}, {"reaction": "B_Si(-1) + Hf_Si(-2) → B_Si–Hf_Si(-3)", "binding_eV": {"HSE06": -0.45, "PBE0": -0.45, "r2SCAN": -0.44, "r2SCAN_in_the_large_cell": -0.49}}], "by_fermi_level_in_HSE06": [{"fermi_level": "the valence band's top", "reaction": "B_Si(0) + Hf_Si(0) → B_Si–Hf_Si(0)", "binding_eV": {"HSE06": 0.48}}, {"fermi_level": "mid-gap", "reaction": "B_Si(-1) + Hf_Si(0) → B_Si–Hf_Si(-1)", "binding_eV": {"HSE06": 0.38}}, {"fermi_level": "the conduction band's bottom", "reaction": "B_Si(-1) + Hf_Si(-2) → B_Si–Hf_Si(-3)", "binding_eV": {"HSE06": -0.45}}], "between_neutral_defects_in_HSE06": {"binding_eV": {"HSE06": 0.48}, "with_their_carriers_in_the_crystal": []}, "further_apart_in_r2SCAN": {"charge": -1, "about": "Some pairings beyond nearest neighbours, on the nearest pair's kinds of site, each relaxed once at its spin, with no search. A negative energy means that it's bound more strongly.", "pairings": [{"sites_apart_Å": 3.89, "energy_above_the_nearest_pair_eV": {"r2SCAN": 0.31}}]}}, "stable_charges_in_HSE06": [0, -1, -2, -3], "charge_transition_levels": [{"transition": "(0/-1)", "above_valence_band_eV": {"HSE06": 0.9, "PBE0": 1.28, "r2SCAN": 0.43, "r2SCAN_in_the_large_cell": 0.43}, "below_conduction_band_in_HSE06_eV": 4.87}, {"transition": "(-1/-2)", "above_valence_band_eV": {"HSE06": 5.16, "PBE0": 5.55, "r2SCAN": 4.51, "r2SCAN_in_the_large_cell": 4.51}, "below_conduction_band_in_HSE06_eV": 0.61}, {"transition": "(-2/-3)", "above_valence_band_eV": {"HSE06": 5.46, "PBE0": 5.84, "r2SCAN": 4.86, "r2SCAN_in_the_large_cell": 4.88}, "below_conduction_band_in_HSE06_eV": 0.32}], "parts_alone": {"B_Si": {"stable_charges_in_HSE06": [0, -1], "charge_transition_levels": [{"transition": "(0/-1)", "above_valence_band_eV": {"HSE06": 0.81, "PBE0": 1.18, "r2SCAN": 0.34, "r2SCAN_in_the_large_cell": 0.33}, "below_conduction_band_in_HSE06_eV": 4.97}]}, "Hf_Si": {"stable_charges_in_HSE06": [0, -1, -2], "charge_transition_levels": [{"transition": "(0/-1)", "above_valence_band_eV": {"HSE06": 4.73, "PBE0": 5.12, "r2SCAN": 4.09, "r2SCAN_in_the_large_cell": 4.1}, "below_conduction_band_in_HSE06_eV": 1.04}, {"transition": "(-1/-2)", "above_valence_band_eV": {"HSE06": 5.06, "PBE0": 5.44, "r2SCAN": 4.46, "r2SCAN_in_the_large_cell": 4.47}, "below_conduction_band_in_HSE06_eV": 0.72}]}}, "states": [{"method": "HSE06", "charge": 1, "stable_for_fermi_levels_eV": null, "net_spin_μB": 0, "structure": "One B lies on a 4-fold site of Si, with 4 N at 1.56 to 1.66 Å. One Hf lies on a 4-fold site of Si, with 5 N at 1.98 to 2.63 Å. Those two atoms are 2.89 Å apart.", "energy_eV": {"HSE06": -14601.131}, "of_which_Kumagai_Oba_correction_eV": 0.275}, {"method": "HSE06", "charge": 0, "stable_for_fermi_levels_eV": [0.0, 0.9], "net_spin_μB": 1, "structure": "One Hf lies on a 4-fold site of Si, with 5 N at 1.98 to 2.62 Å. One B lies on a 4-fold site of Si, with 4 N at 1.56 to 1.69 Å. Those two atoms are 2.92 Å apart. Its largest moments, in μB, are 0.69 on N.", "energy_eV": {"HSE06": -14601.742}, "of_which_Kumagai_Oba_correction_eV": 0, "nearest_atoms": ["Hf 0.49 -1.37 0.00", "B -0.49 1.37 0.00", "N -0.55 2.16 1.35", "N -0.55 2.16 -1.35", "N 0.90 0.63 0.00", "N -1.65 0.14 0.00", "N -0.22 -2.12 -1.69", "N -0.22 -2.12 1.69", "N 2.35 -2.23 0.00"], "next_state_found": {"method": "HSE06", "higher_by_eV": {"HSE06": 0.15}, "net_spin_μB": 1, "structure": "One B lies 0.68 Å from a 4-fold site of Si, with 3 N at 1.45 to 1.49 Å. One Hf lies on a 4-fold site of Si, with 5 N at 1.99 to 2.84 Å. Those two atoms are 2.98 Å apart. Its largest moments, in μB, are 0.75 on N and 0.11 on N."}}, {"method": "HSE06", "charge": -1, "stable_for_fermi_levels_eV": [0.9, 5.16], "net_spin_μB": 0, "structure": "One Hf lies 0.30 Å from a 4-fold site of Si, with 5 N at 1.96 to 2.60 Å. One B lies on a 4-fold site of Si, with 4 N at 1.52 to 1.76 Å. Those two atoms are 2.84 Å apart.", "energy_eV": {"HSE06": -14600.838}, "of_which_Kumagai_Oba_correction_eV": 0.077, "nearest_atoms": ["Hf 0.44 -1.35 0.00", "B -0.44 1.35 0.00", "N 0.86 0.57 0.00", "N -0.58 2.15 1.36", "N -0.58 2.15 -1.36", "N -1.70 0.12 0.00", "N -0.27 -2.09 -1.71", "N -0.27 -2.09 1.71", "N 2.30 -2.24 0.00"], "next_state_found": {"method": "HSE06", "higher_by_eV": {"HSE06": 0.15}, "net_spin_μB": 0, "structure": "One B lies on a 4-fold site of Si, with 4 N at 1.53 to 1.73 Å. One Hf lies on a 4-fold site of Si, with 5 N at 1.97 to 2.82 Å. Those two atoms are 2.96 Å apart."}}, {"method": "HSE06", "charge": -2, "stable_for_fermi_levels_eV": [5.16, 5.46], "net_spin_μB": 1, "structure": "One B lies on a 4-fold site of Si, with 4 N at 1.49 to 1.75 Å. One Hf lies 0.40 Å from a 4-fold site of Si, with 5 N at 2.01 to 2.55 Å. Those two atoms are 2.83 Å apart. Its largest moments, in μB, are 0.36 on Hf.", "energy_eV": {"HSE06": -14595.676}, "of_which_Kumagai_Oba_correction_eV": 0.552, "nearest_atoms": ["B -0.38 1.36 0.00", "Hf 0.38 -1.36 0.00", "N 0.89 0.58 0.00", "N -0.51 2.17 1.36", "N -0.51 2.17 -1.37", "N -1.66 0.17 0.00", "N -0.15 -2.11 1.79", "N -0.15 -2.11 -1.79", "N 2.33 -2.24 0.00"], "next_state_found": {"method": "HSE06", "higher_by_eV": {"HSE06": 0.11}, "net_spin_μB": 1, "structure": "One B lies on a 4-fold site of Si, with 4 N at 1.49 to 1.66 Å. One Hf lies on a 4-fold site of Si, with 5 N at 1.99 to 2.75 Å. Those two atoms are 2.95 Å apart. Its largest moments, in μB, are 0.35 on Hf."}}, {"method": "HSE06", "charge": -3, "stable_for_fermi_levels_eV": [5.46, 5.78], "net_spin_μB": 0, "structure": "One B lies on a 4-fold site of Si, with 4 N at 1.47 to 1.66 Å. One Hf lies 0.31 Å from a 4-fold site of Si, with 5 N at 1.99 to 2.78 Å. Those two atoms are 2.97 Å apart.", "energy_eV": {"HSE06": -14590.22}, "of_which_Kumagai_Oba_correction_eV": 1.367, "nearest_atoms": ["B -0.11 -0.11 1.48", "Hf 0.11 0.11 -1.48", "N -0.09 0.85 0.36", "N -0.12 0.75 2.80", "N -1.40 -1.12 1.38", "N 1.23 -1.09 1.38", "N -0.12 0.89 -3.34", "N 1.55 -1.33 -1.61", "N -1.56 -1.15 -1.57"]}, {"method": "HSE06", "charge": -4, "stable_for_fermi_levels_eV": null, "net_spin_μB": 1, "structure": "One B lies on a 4-fold site of Si, with 4 N at 1.47 to 1.70 Å. One Hf lies 0.33 Å from a 4-fold site of Si, with 5 N at 2.00 to 2.91 Å. Those two atoms are 2.96 Å apart. Of the host's other atoms, these have drawn together: Si–N from 3.11 to 2.09 Å. Its largest moments, in μB, are 0.24 on Hf.", "energy_eV": {"HSE06": -14583.635}, "of_which_Kumagai_Oba_correction_eV": 2.543}, {"method": "HSE06", "charge": -5, "stable_for_fermi_levels_eV": null, "net_spin_μB": 0, "structure": "One B lies on a 4-fold site of Si, with 4 N at 1.48 to 1.66 Å. One Hf lies 0.36 Å from a 4-fold site of Si, with 5 N at 2.05 to 2.87 Å and 1 Si at 2.64 Å. Those two atoms are 3.09 Å apart. Of the host's other atoms, these have drawn together: Si–Si from 3.00 to 2.43 Å. Of the host's other atoms, these have drawn apart: Si–N from 1.73 to 2.69 Å.", "energy_eV": {"HSE06": -14577.428}, "of_which_Kumagai_Oba_correction_eV": 4.194}], "search": {"charges_tried": [-5, -4, -3, -2, -1, 0, 1, 2, 3], "r2SCAN_relaxations_in_the_small_cell": 495, "r2SCAN_relaxations_in_the_main_cell": 47, "HSE06_relaxations": 29}, "host_crystal": {"lattice": "relaxed in r²SCAN", "primitive_cell_Å": ["0.0000 0.0000 -2.9056", "3.8027 -6.5865 0.0000", "-7.6055 0.0000 0.0000"], "atoms_Å": ["Si -4.0126 -3.9121 -2.1792", "Si 0.2099 -2.6744 -0.7264", "Si 1.3817 -5.4311 -0.7264", "Si -5.1844 -1.1554 -2.1792", "Si -2.2112 -1.5190 -2.1792", "Si -1.5916 -5.0676 -0.7264", "N -3.8027 -2.1955 -2.1792", "N 0.0000 -4.3910 -0.7264", "N -2.4278 -4.6168 -2.1792", "N -1.3750 -1.9697 -0.7264", "N -4.8211 -4.4109 -0.7264", "N 1.0184 -2.1756 -2.1792", "N 1.4094 -6.3806 -2.1792", "N -5.2121 -0.2059 -0.7264"], "static_permittivity_in_r2SCAN_xx_yy_zz": [7.7, 7.7, 7.7], "supercells": {"small": {"atoms": 84, "nearest_image_Å": 9.6}, "main": {"atoms": 168, "nearest_image_Å": 13.2, "matrix": [[0, 2, 1], [0, 1, -1], [-4, -1, 0]], "k_point": [0.105, -0.188, -0.292]}, "large": {"atoms": 336, "nearest_image_Å": 16.3}}}, "notes_on_the_results": {"notes_with_values_in_HSE06_unless_they_name_another_method": ["B_Si–Hf_Si(-2) has more electrons than such parts usually hold, near the conduction band, so some may be the host's own.", "B_Si–Hf_Si(-3) has more electrons than such parts usually hold, near the conduction band, so some may be the host's own.", "Hf_Si(-2) has more electrons than such parts usually hold, near the conduction band, so some may be the host's own.", "Hf_Si(-5) has a state in which atoms of the host have left their sites to take the further electrons, which isn't counted. It would lie under the more positive charges for a Fermi level above 5.63 eV.", "Hf_Si(-4) has a state in which atoms of the host have left their sites to take the further electrons, which isn't counted. It would lie under the more positive charges for a Fermi level above 5.66 eV."]}, "run_times": ["search of many r²SCAN relaxations, four at a time, in the small cell, 12 runs (84 atoms): 619 to 1,477 s each on 16 vCPUs (AMD EPYC, Intel Xeon).", "r²SCAN relaxation, in the main cell, 49 runs: 41 to 259 s each on 8 vCPUs (AMD EPYC, Intel Xeon).", "HSE06 band edges, in the primitive cell (14 atoms): 13 s on 32 vCPUs (AMD EPYC).", "r²SCAN band edges, in the primitive cell, 2 runs (14 atoms): 4 to 16 s each on 32 vCPUs (AMD EPYC).", "HSE06 relaxation, in the main cell, 30 runs: 5 to 17 s each on one H100.", "r²SCAN relaxation, in the large cell: 35 s on 32 vCPUs (AMD EPYC).", "r²SCAN relaxation, in the large cell, 4 runs: 5 to 9 s each on one H100.", "PBE0 relaxation, in the main cell, 5 runs: 5 to 9 s each on one H100.", "PBE0 band edges, in the primitive cell (14 atoms): 11 s on 32 vCPUs (AMD EPYC)."]}